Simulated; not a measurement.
{"formula": "Ti2MnIr2AgGa2", "space_group": "P-4m2", "property": "Bader charges", "method": {"name": "r²SCAN, with Bader's analysis of the density", "program": "our DFT code", "known_error": "In our tests on over 100 crystals, our DFT code's and VASP's mean charges of an element differed by 0.01 e in the median, and by about 0.3 e at most, in perchlorates, where our DFT code's match a calculation with all the electrons."}, "notes": ["A Bader charge is not an oxidation state: in a salt it's usually smaller, and in an alloy it also counts how the atoms share the space.", "Our own script averages the atoms' charges, and gives any maximum of the density on a bond between two like atoms of a non-metal or metalloid to those atoms.", "Electrons between the atoms, as in an electride, count as an atom's unless the density has a maximum there.", "The values leave out spin–orbit coupling.", "The remaining notes are on the crystal's structure and ground state.", "r²SCAN can give a metal moments that are too large, or that the real one lacks, and can choose the wrong order."], "values": {"mean_charges_e": {"Ti": 1.43, "Mn": 0.33, "Ir": -1.7, "Ag": -0.31, "Ga": 0.26}, "mean_basin_volumes_Å3": {"Ti": 9.6, "Mn": 12.5, "Ir": 22.2, "Ag": 16.0, "Ga": 12.9}}, "structure": {"cell": {"a": 4.433, "c": 6.001}, "sites": [["Ti", "2g", 0, 0.5, 0.2439], ["Mn", "1a", 0, 0, 0], ["Ir", "1b", 0.5, 0.5, 0], ["Ir", "1d", 0, 0, 0.5], ["Ag", "1c", 0.5, 0.5, 0.5], ["Ga", "2g", 0, 0.5, 0.755]], "relaxed_in": "r²SCAN", "starting_structure": "a calculated one from the Open Quantum Materials Database"}, "ground_state": {"method": "r²SCAN", "program": "our DFT code", "energy_above_hull_meV_per_atom": 130, "magnetic_order": "antiferromagnetic"}, "run_times": {"this_property": ["Our DFT code, r²SCAN single point with Bader charges (16 atoms, 392 k-points, spin-polarised): 32 s on 16 vCPUs (AMD EPYC)."]}}